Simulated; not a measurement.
{"formula": "SnSe2", "space_group": "P-3m1", "property": "point defect", "of": {"defect": "Ni on Sn's site"}, "method": {"name": "r²SCAN+rVV10 supercell at one k-point, searched from several starting structures in PBEsol, corrected for its size, and set against HSE06's band edges", "program": "VASP 6.6.1, with our DFT code for the band edges and the permittivity, and pydefect 0.10.1 for the correction", "known_error": "Twenty-nine levels of Ti to Cu, nearly all in tetrahedral semiconductors, were 0.2 eV from measured ones on average, but both in gaps of over 3.5 eV were 0.8 too high; formation energies were 0.5 eV off for Schottky and Frenkel pairs, nearly all in halides, and a like calculation of neutral oxygen vacancies was 0.8 eV off."}, "notes": ["Charges from +2 to −4 were calculated, in a supercell of 54 atoms whose images lie 11.5 Å apart. There, at one mean-value k-point, away from Γ, VASP relaxed 26 defect structures with PBEsol, and then, with r²SCAN+rVV10, the best at each charge that the defect held. A relaxation stops, often at its first step in the second functional, once it is predicted to gain under 4 meV more in the first or 8 meV in the second, and that gain is counted. One that runs out of steps may have up to 50 meV left. The size correction (after Kumagai and Oba) uses a static permittivity of 8 to 21 by axis."], "caution": "Some of these results are doubtful; see the notes after them.", "values": {"host_band_gap_eV": 1.3, "stable_charges": [2, 1, 0, -1], "transition_levels": [{"charges": "+2/+1", "above_valence_band_eV": 0.16, "below_conduction_band_eV": 1.14}, {"charges": "+1/0", "above_valence_band_eV": 0.21, "below_conduction_band_eV": 1.09}, {"charges": "0/-1", "above_valence_band_eV": 1.16, "below_conduction_band_eV": 0.14}], "formation_energy_with_fermi_level_at_valence_band_top_eV": {"+2": 0.24, "+1": 0.4, "0": 0.61, "-1": 1.77}, "formation_energy_with_fermi_level_in_mid_gap_eV": 0.61, "growth_for_these_energies": {"favours_the_defect": "most", "chemical_potentials_from_elements_at_0_K_eV": {"Ni": -0.57, "Sn": -0.86}, "in_equilibrium_with": ["solid NiSe₂ from the Materials Project"]}, "unpaired_electrons": {"+2": 0, "+1": 1, "0": 0, "-1": 1}, "capture_of_a_carrier": {"charge_before": 1, "captures": "electron", "zero_phonon_line_eV": 1.09, "relaxation_energy_eV": 0.12, "mean_phonon_energy_meV": null, "huang_rhys_factor": null, "classical_barrier_to_nonradiative_capture_eV": null, "emission_peak_if_radiative_eV": 0.98, "emission_width_at_300_K_eV": 0.18}}, "structure": {"cell": {"a": 3.825, "c": 6.232}, "sites": [["Sn", "1a", 0, 0, 0], ["Se", "2d", "1/3", "2/3", 0.2529]], "relaxed_in": "r²SCAN+rVV10", "starting_structure": "a measured one from the Crystallography Open Database"}, "ground_state": {"method": "r²SCAN+rVV10", "program": "our DFT code", "energy_above_hull_meV_per_atom": 0, "magnetic_order": "none"}, "notes_on_the_results": {"notes": ["Aligned by the mean electrostatic potential, HSE06's valence-band top lies 0.24 eV below r²SCAN+rVV10's, and its conduction-band bottom 0.16 eV above r²SCAN+rVV10's, whose gap is 0.90 eV with the supercell's settings. These values leave out spin–orbit coupling, which narrows the ground state's gap by 0.03 eV. Unless it is said below, a deep level stays put while those edges move, so its depth changes by that edge's shift.", "At a charge of −1, with one unpaired electron and 69% of the atoms' spin on one Ni, it has 6 Se at 2.44 to 2.60 Å, where Sn had 6 Se at 2.71 Å. At a charge of 0, it has 6 Se at 2.45 to 2.48 Å, where Sn had 6 Se at 2.71 Å. At a charge of +1, with one unpaired electron and 63% of the atoms' spin on one Ni and six Se, it has 6 Se at 2.44 to 2.46 Å, where Sn had 6 Se at 2.71 Å. At a charge of +2, it has 6 Se at 2.41 to 2.51 Å, where Sn had 6 Se at 2.71 Å, and 2 Se atoms have moved 0.7 to 0.9 Å off their sites.", "At a charge of +1 the defect can capture an electron from the conduction-band bottom, which frees 1.09 eV. The atoms then move, by 1.2 amu^½ Å in mass-weighted distance, and give 0.12 eV to phonons, so the emission peaks at 0.98 eV. Of that relaxation, 0.07 eV is the correction for the cell's size, mostly for the ions' polarisation beyond it. The motion and its forces are only those within the cell. They relax too little within the cell for the phonons' energy to be told from noise, but by a classical estimate the band is 0.18 eV wide at half its height at 300 K. As it came, that energy is 21 meV, for a Huang–Rhys factor of 5.6, which is only for information. The two states' parabolas cross 2.1 eV up, which is the classical barrier to capture without light. Any error in HSE06's gap passes into these energies. This isn't the light of a transition within Ni's own d or f shells, which wasn't calculated. With so little relaxation the barrier can't be told from noise either. In our tests in GaN, this method's emission peaks were 0.15 to 0.9 eV too low.", "Where Ni has a partly filled d or f shell, its levels are less sure, since r²SCAN misplaces such a shell. That near the valence-band top, and at so high a charge, (+2/+1) may not lie in the gap at all, given the error of the correction for the cell's size.", "The level (+2/+1) lies inside r²SCAN's own valence band, and would leave the gap if it moved with that edge to HSE06's. The level (+1/0) lies inside r²SCAN's own valence band, and would leave the gap if it moved with that edge to HSE06's. The level (0/−1) lies inside r²SCAN's own conduction band, and would leave the gap if it moved with that edge to HSE06's. The charge +1 is stable by only 0.03 eV, which is within this method's error, so it may not be stable at all. Only the nearest neighbours are listed, so longer bonds may be left out.", "The remaining notes are on the crystal's structure and ground state.", "At its size, the gap in r²SCAN+rVV10 is typically 20 to 40% too narrow, by our tests, and can be under half the real one."]}, "run_times": {"this_property": ["Our DFT code, r²SCAN single point, 2 runs (3 atoms): 4 s (144 k-points) and 5 s (576 k-points) on 4 vCPUs (AMD EPYC).", "Our DFT code, r²SCAN single point with band energies, 4 runs (3 atoms): from 4 s (320 k-points, bands at 36 k-points) to 6 s (320 k-points, bands at 192 k-points) on 4 vCPUs (AMD EPYC), summing to 19 s.", "Our DFT code, HSE06 single point with band energies (3 atoms, 240 k-points, bands at 5 k-points): 42 s on 16 vCPUs (AMD EPYC).", "Our DFT code, r²SCAN DFPT Γ-point phonons, permittivity and Born charges with their ground state (3 atoms, 320 k-points, 320-point k-mesh for the density and further k-points of its own for the field's response): 48 s on 4 vCPUs (AMD EPYC).", "pydefect, finite-size charge corrections, 28 runs: 2 to 3 s each on 4 vCPUs (AMD EPYC), summing to 66 s.", "Its runs, timed or not, include those on the perfect crystal, and any on an element, but not those behind its hull of competing phases."]}}